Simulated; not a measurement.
{"formula": "LaNiCuGaSn", "space_group": "P4/nmm", "property": "plasma frequency and Fermi velocity", "method": {"name": "r²SCAN", "program": "The DFT code and BoltzTraP2 26.3.1", "known_error": "In our tests on 28 metals, its plasma frequencies missed the measured ones by 13% in the median and were mostly too high, most of all in the magnets Fe and FeSn, at 1.7 and 2.6 times the measured."}, "notes": ["BoltzTraP2 interpolated the bands from 660 irreducible k-points. The sums over the Fermi surface are at 300 K, without spin–orbit coupling. The plasma frequency is Drude's, unscreened. All electrons are taken to have one mean free path λ, which isn't calculated. Correlations that make electrons heavier are left out."], "values": {"plasma_frequency_eV": 4.48, "rms_fermi_velocity_1e5_m_per_s": 4.97, "resistivity_times_mean_free_path_1e-16_ohm_m2": 13.0, "lowest_plasma_frequency_eV": 3.65, "highest_plasma_frequency_eV": 4.85, "resistivity_times_mean_free_path_along_best_axis_1e-16_ohm_m2": 11.0, "resistivity_times_mean_free_path_along_worst_axis_1e-16_ohm_m2": 20.4}, "structure": {"origin_choice": 2, "cell": {"a": 4.383, "c": 10.025}, "sites": [["La", "2c", 0.25, 0.25, 0.2353], ["Ni", "2c", 0.25, 0.25, 0.639], ["Cu", "2a", 0.75, 0.25, 0], ["Ga", "2c", 0.25, 0.25, 0.8776], ["Sn", "2b", 0.75, 0.25, 0.5]], "relaxed_in": "r²SCAN", "starting_structure": "a calculated one from the Open Quantum Materials Database"}, "ground_state": {"method": "r²SCAN", "program": "dft", "energy_above_hull_meV_per_atom": 50, "magnetic_order": "none"}, "notes_on_the_results": {"notes": ["The plasma frequency is 4.85 eV in the ab plane and 3.65 along c, with a root mean square of 4.48. On their own k-mesh, these sums have 0.60 states per eV and atom at the Fermi level.", "The resistivity times λ is 11.0 × 10⁻¹⁶ Ω m² in the ab plane and 20.4 along c, with a harmonic mean of 13.0."]}, "run_times": {"this_property": ["r²SCAN single point with band energies (10 atoms, 256 k-points, bands at 50 k-points): 18 s on 4 vCPUs (Intel Xeon).", "r²SCAN single point with band energies, 6 runs (10 atoms, 256 k-points): from 8 s (bands at 126 k-points) to 36 s (bands at 320 k-points) on 16 vCPUs, summing to 1.9 min.", "BoltzTraP2, band interpolation and Boltzmann transport, 4 runs (10 atoms): from 4 s (8 bands, 50 irreducible k-points) to 8 s (7 bands, 660 irreducible k-points) on 4 vCPUs (AMD EPYC), summing to 24 s.", "Together these used 34 vCPU-minutes."]}}